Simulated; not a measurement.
{"formula": "HgZnS2", "space_group": "Cm", "property": "point defect", "of": {"defect": "interstitial H"}, "method": {"name": "r²SCAN supercell at one k-point, searched from several starting structures in PBEsol, corrected for its size, and set against HSE06's band edges", "program": "VASP 6.6.1, with our DFT code for the band edges and the permittivity, and pydefect 0.10.1 for the correction", "known_error": "Hydrogen's levels were 0.07 eV from measured ones on average in eight semiconductors; formation energies were 0.5 eV off for Schottky and Frenkel pairs, nearly all in halides, and a like calculation of neutral oxygen vacancies was 0.8 eV off."}, "notes": ["Charges from +1 to −1 were calculated, in a supercell of 48 atoms whose images lie 10.6 Å apart. There, at one mean-value k-point, away from Γ, VASP relaxed eleven defect structures with PBEsol, and then, with r²SCAN, the best at each charge that the defect held. A relaxation stops, often at its first step in the second functional, once it is predicted to gain under 4 meV more in the first or 8 meV in the second, and that gain is counted. One that runs out of steps may have up to 50 meV left. The size correction (after Kumagai and Oba) uses a static permittivity of 12.5 to 16.0 by axis.", "H₂ is taken as no richer than at 1000 K and 1 bar, and all else is at 0 K. Steam and hydrogen's other gaseous compounds are counted only as solids at 0 K, so in a crystal that hydrogen reduces easily the true formation energy is higher.", "Only its likeliest places were calculated, so a lower one may have been missed. Only the nearest neighbours are listed, so longer bonds may be left out."], "caution": "The crystal's structure or ground state is in some doubt; see the notes after the results.", "structure": {"cell": {"a": 13.21, "b": 3.96, "c": 6.98, "beta": 99.4}, "sites": [["Hg", "2a", 0, 0, 0], ["Hg", "2a", 0.2428, 0, 0.7271], ["Zn", "2a", 0.4916, 0, 0.4785], ["Zn", "2a", 0.7483, 0, 0.2392], ["S", "2a", 0.1968, 0, 0.0686], ["S", "2a", 0.4386, 0, 0.7799], ["S", "2a", 0.6703, 0, 0.5165], ["S", "2a", 0.9279, 0, 0.317]], "relaxed_in": "r²SCAN", "starting_structure": "a calculated one from the Alexandria database"}, "values": {"host_band_gap_eV": 1.52, "stable_charges": [1, 0], "transition_levels": [{"charges": "+1/0", "above_valence_band_eV": 1.51, "below_conduction_band_eV": 0.01, "kind": "shallow donor"}], "formation_energy_with_fermi_level_at_valence_band_top_eV": {"+1": 0.17, "0": 1.69, "-1": 3.94}, "formation_energy_with_fermi_level_in_mid_gap_eV": 0.94, "growth_for_these_energies": {"favours_the_defect": "most", "chemical_potentials_from_elements_at_0_K_eV": {"H": -0.71}, "in_equilibrium_with": ["H₂ gas at 1000 K and 1 bar"]}}, "ground_state": {"method": "r²SCAN", "program": "our DFT code", "energy_above_hull_meV_per_atom": 29, "magnetic_order": "none"}, "notes_on_the_results": {"notes": ["Aligned by the mean electrostatic potential, HSE06's valence-band top lies 0.38 eV below r²SCAN's, and its conduction-band bottom 0.24 eV above r²SCAN's, whose gap is 0.90 eV with the supercell's settings. These values leave out spin–orbit coupling, which hardly changes the ground state's gap. Unless it is said below, a deep level stays put while those edges move, so its depth changes by that edge's shift.", "The level (+1/0) is shallow: no deeper state of its electron was found by a search that began in PBEsol, and a hydrogen-like model with a calculated band mass of 0.13 free-electron masses binds it by under 0.01 eV. No negative state was found to be stable in the gap (though the crossing (+1/−1) lies only 0.36 eV inside the conduction band).", "At a charge of +1, it has 1 S at 1.32 Å.", "At a charge of −1 it or the atoms near it can rearrange, but the best such structure that was found misses being stable by 0.73 eV where it comes nearest: it has 2 Hg at 2.01 to 2.08 Å and 1 Zn at 2.01 Å.", "The remaining notes are on the crystal's structure and ground state.", "Without spin–orbit coupling, a narrow gap in r²SCAN of a compound of Sb, Te, Hg or Tl can be too wide as well as too narrow."]}, "run_times": {"this_property": ["Our DFT code, r²SCAN single point (8 atoms, 60 k-points): 12 s on 4 vCPUs (Intel Xeon).", "Our DFT code, HSE06 single point (8 atoms, 80 k-points): 56 s on 16 vCPUs (Intel Xeon).", "Our DFT code, r²SCAN single point with band energies (8 atoms, 135 k-points, bands at 4 k-points): 21 s on 4 vCPUs (Intel Xeon).", "Our DFT code, r²SCAN DFPT Γ-point phonons, permittivity and Born charges with their ground state (8 atoms, 128 k-points, further k-points of its own for the field's response): 67 s on 16 vCPUs (AMD EPYC).", "pydefect, finite-size charge corrections, 11 runs: 2 to 3 s each on 4 vCPUs, summing to 25 s.", "Its runs, timed or not, include those on the perfect crystal, and any on an element, but not those behind its hull of competing phases."]}}